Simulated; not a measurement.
{"formula": "BaFe2F8", "space_group": "C2", "property": "electric field gradients and quadrupole couplings", "method": {"name": "r²SCAN+U (U = 2.5 eV on Fe)", "program": "dft", "known_error": "In our tests on 74 crystals, none a known magnet or with a U, 83 quadrupole couplings lay typically 10% from the measured ones, but small ones can be far off, and in four salts with nearly degenerate d orbitals Fe's Mössbauer splittings were mostly 1.6 to 3 times too large."}, "notes": ["The gradients are for atoms at rest. Vzz is the tensor's principal value of largest size. A coupling is the size of eQVzz/h, for the isotope's tabulated quadrupole moment Q (Stone, IAEA, INDC(NDS)-0833, 2021). A site's number counts its element's sites in the structure's order.", "The gradients are those of the magnetic state, whose order, uneven filling of the orbitals or slight distortion can give a site a gradient or an asymmetry that the structure's symmetry forbids. Where it makes a site's atoms differ, the largest is given. An NQR line leaves out the hyperfine field of that order, which would split it.", "The remaining notes are on the crystal's structure and ground state.", "In our tests on five chlorides and bromides, the gap in r²SCAN with a U was up to 1.5 eV too narrow. We have tested no fluoride, whose gap may be several eV too narrow.", "r²SCAN+U can choose the wrong magnetic order, or give one to a crystal that really has none."], "values": {"sites": {"Ba": {"Vzz_1e21_V_per_m2": 1.1, "asymmetry": 0.63, "Vzz_axis": "along b", "isotope": "137Ba", "quadrupole_coupling_size_MHz": 6.25, "highest_NQR_line_MHz": 3.32}, "Fe": {"Vzz_1e21_V_per_m2": 2.71, "asymmetry": 0.52}, "F1": {"Vzz_1e21_V_per_m2": 7.18, "asymmetry": 0.37}, "F2": {"Vzz_1e21_V_per_m2": 7.22, "asymmetry": 0.52}, "F3": {"Vzz_1e21_V_per_m2": 10.3, "asymmetry": 0.33}, "F4": {"Vzz_1e21_V_per_m2": 9.42, "asymmetry": 0.49}}}, "structure": {"cell": {"a": 13.879, "b": 4.686, "c": 4.757, "beta": 98.74}, "sites": [["Ba", "2a", 0, 0, 0], ["Fe", "4c", 0.1948, 0.6517, 0.7176], ["F", "4c", 0.0909, 0.4765, 0.8725], ["F", "4c", 0.099, 0.8903, 0.5159], ["F", "4c", 0.2017, 0.3788, 0.4191], ["F", "4c", 0.2039, 0.933, 0.0372]], "relaxed_in": "r²SCAN+U (U = 2.5 eV on Fe)", "starting_structure": "a guess, made by putting other elements into another crystal's structure, and relaxing or resizing it with learned potentials"}, "ground_state": {"method": "r²SCAN+U", "program": "dft", "energy_above_hull_meV_per_atom": 4, "magnetic_order": "antiferromagnetic"}, "run_times": {"this_property": ["r²SCAN+U single point with electric field gradients (11 atoms, 240 k-points, spin-polarised): 39 s on 16 vCPUs (AMD EPYC)."]}}